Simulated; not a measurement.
{"formula": "YbFe4Ge2", "space_group": "P4_2/mnm", "property": "magnetic ground state among collinear orders", "method": {"name": "r²SCAN", "program": "dft", "known_error": "On metals of V to Ni other than oxides and halides in our tests, it told rightly whether a magnet has a net moment or is an antiferromagnet in 82 of 96, made strong magnets' net moments 14% too large on average, and gave moments to 13 of 22 that have no magnetic order. Its competing phases and elements may have used any of our builds. Put on one zero, their energies agreed within 0.13 meV per atom in nine of ten, but about one magnetic run in fifty ended in another state."}, "notes": ["The moments are spins alone, and a site's is that within a sphere whose radius is about 0.4 of its atom's shortest bond.", "The values with spin–orbit coupling rest on a further run, with no atom moved and the spins started along c. All the others leave it out.", "Moments that are too large can reverse the polarisation's sign, as they do in iron.", "A real form can lie above another if it is made at high pressure or temperature. DFT can also misrank two forms, as r²SCAN puts rutile above anatase, and hcp Co above bcc.", "r²SCAN binds trivalent Yb too weakly, by about 0.6 eV for each Yb atom beyond its usual error, and divalent YbCl₂ by 0.4, in our tests against measurement. It also puts Yb's filled 4f levels too high, which narrows the gap of a compound of divalent Yb or closes it. r²SCAN puts the magnetic metals Cr, Fe and Co too low in energy beside many of their compounds, so one that has been made can seem unstable, most of all where that element is among its competing phases.", "In our tests r²SCAN made most magnetic metals' net moments too large, a few by over half. A weak moment can be several times too large, and even a large one may not be real."], "caution": "Some of these results are doubtful; see the notes after them.", "values": {"magnetic_order": "ferromagnetic", "kind_of_order_is_decided_in_this_method": true, "net_moment_μB_per_formula_unit": 10.21, "magnetisation_T": 1.12, "site_moments_μB": {"Yb": 0.04, "Fe": 2.71, "Ge": -0.08}, "spin_polarisation_at_fermi_level_percent": -40, "with_spin_orbit": {"sizes_of_spin_moments_μB": {"Fe": 2.73}, "net_spin_moment_μB_per_formula_unit": 10.34}, "without_it_on_the_same_k_points": {"sizes_of_spin_moments_μB": {"Fe": 2.73}, "net_spin_moment_μB_per_formula_unit": 10.35}, "list_of_orders": [{"order": "parallel spins", "energy_meV_per_magnetic_atom": 0}, {"order": "spins opposed in none of the Fe–Fe pairs at 2.55 Å, half at 3.06 Å and half at 4.66 Å", "energy_meV_per_magnetic_atom": 26}, {"order": "spins opposed in none of the Fe–Fe pairs at 2.55 Å, all at 3.06 Å and all at 4.66 Å", "energy_meV_per_magnetic_atom": 50}, {"order": "spins opposed in half of the Fe–Fe pairs at 2.55 Å, none at 3.06 Å and none at 4.66 Å", "energy_meV_per_magnetic_atom": 135}, {"order": "spins opposed in all of the Fe–Fe pairs at 2.55 Å, none at 3.06 Å and none at 4.66 Å", "energy_meV_per_magnetic_atom": 298}]}, "structure": {"cell": {"a": 7.865, "c": 3.43}, "sites": [["Yb", "2a", 0, 0, 0], ["Fe", "8i", 0.1533, 0.5719, 0], ["Ge", "4f", 0.2841, 0.2841, 0]], "relaxed_in": "r²SCAN", "starting_structure": "a measured one from the Crystallography Open Database"}, "ground_state": {"method": "r²SCAN", "program": "dft", "energy_above_hull_meV_per_atom": 75}, "notes_on_the_results": {"notes": ["By their coarse meshes of k-points, the list's energies can be several meV off.", "The polarisation is averaged over about 0.1 eV, and is negative since it favours the minority spin.", "The crystal's relaxation moved far from the starting structure.", "Its cell's c ends 12% shorter than in the measured structure from which it began, which is beyond the usual error.", "Another structure of this formula, one built by analogy with a form of ErFe₄Ge₂, in space group Pnnm, lies 24 meV per atom below the crystal.", "This is the lowest state found from 24 collinear starts. The list's distances and energies, per Fe, are from rougher runs with fewer k-points, on the structure relaxed from parallel spins. With the two compared states relaxed and with the full k-points, the best other state of this shape lies 25 meV per Fe higher. One opposed order ends in a cell of another shape, which differs from this one by a strain of up to 14%, and lies 20 meV per Fe above this state. That isn't a coupling of the spins. The list leaves out further states, from +139 up.", "Spin–orbit coupling takes the ground state's density of states at the Fermi level from 0.70 to 1.07 per eV per atom. So large a change may come from a sharp peak, and is then unreliable."]}}